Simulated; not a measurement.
{"series": "Mn through monolayer 1H-WSe₂ with no defect, under biaxial tension", "what_changes": "the strain", "about": "These values are gathered from the members' own records, and the series may have further members that aren't given here. A pair of members is compared in the methods that have both. The methods disagree on it if two put it in opposite orders, each by more than any stated margin, and it's otherwise too close to tell if one is within that margin. Signs are counted likewise. A percentage is null where the mean size is within the margin. Agreement between methods doesn't show that they're right.", "quantities": [{"quantity": "the barrier for one neutral atom to pass through, from where it lands on the upper face (0 where it falls into the opening; a low one can hide a deep trap, as it leaves out the energy to get away), in eV", "methods_and_checks": ["Plane-wave PAW DFT in our DFT code, on a neutral, free-standing sheet. r²SCAN+rVV10 (in TaS₂ and NbS₂, rev-vdW-DF2) relaxed the minima and paths, which the learned potential PET-MAD-S 1.6 proposed, and the other functionals are single points at its structures. The barriers are unchecked, as we found no measured one for a metal's passage through a known opening. Against related measurements, mostly on supported sheets or bulk crystals, r²SCAN+rVV10 missed two of our marks. Taking a top under the free atom's energy plus 0.3 eV as passable, it gave 4 of 5 reported outcomes (3 of them inferred with DFT's help), but not the only one that was blocked, Au at bilayer silica. For K on graphene it gave a binding 46% (0.46 eV) stronger, and a height just over 7% lower, than those on graphite, against marks of 25% and 7%. It met our marks on 6 bond lengths in graphene's holes (1.2% off on average; 4 are EXAFS fits of N-doped carbon powders) and on adatoms' sites and magnetism (5 of 6 right, but not Co's site). The search can miss a lower path or minimum. A second one, with other random starts and twice the effort, moved 5 of 58 random cases' barriers by over 0.1 eV: one down by 0.4 eV (53%), and four up by 8 to 14%. Another learned potential led DFT to a barrier over 0.1 eV lower in 2 of 27 (by 4 to 5%), and to such a deeper minimum in 1 of 28 (by 7% of its binding). Cells about twice as large moved 10 barriers by 0.05 eV on average (1.5% of their mean, but 45% of the smallest), and their binding energies by up to 7%, though the cases that depend most on the k-mesh weren't among them. In 4 cases VASP, on the same structures, differed by up to 0.02 eV in the barrier (at most 8%) and up to 0.13 eV in the binding energy (29% of that one)."], "members": [{"member": "0%", "note": "In r²SCAN+rVV10 the cell's moment is 5 μB at the upper landing and 3 at the top, so the barrier assumes that the spin changes freely on the way.", "r²SCAN+rVV10": 1.02, "HSE06+rVV10": 1.43, "rev-vdW-DF2": 0.56, "RPBE": 0.72}, {"member": "2%", "note": "In r²SCAN+rVV10 the cell's moment is 5 μB at the upper landing and 3 at the top, so the barrier assumes that the spin changes freely on the way.", "r²SCAN+rVV10": 1.05, "HSE06+rVV10": 1.23, "rev-vdW-DF2": 0.64, "RPBE": 0.79}, {"member": "4%", "note": "A trap lies on the path, out of which the atom has to climb about 1.2 eV in r²SCAN+rVV10, more than the barrier from above. In r²SCAN+rVV10 the cell's moment is 5 μB at the upper landing and 3 at the top, so the barrier assumes that the spin changes freely on the way.", "r²SCAN+rVV10": 0.79, "HSE06+rVV10": 0.95, "rev-vdW-DF2": 0.38, "RPBE": 0.54}, {"member": "6%", "note": "A trap lies on the path, out of which the atom has to climb about 1.2 eV in r²SCAN+rVV10, more than the barrier from above. In r²SCAN+rVV10 the cell's moment is 7 μB at the upper landing and 3 at the top, so the barrier assumes that the spin changes freely on the way.", "r²SCAN+rVV10": 0.49, "HSE06+rVV10": 0.62, "rev-vdW-DF2": 0.14, "RPBE": 0.31}], "agreement": {"margin": 0.1, "all methods": {"on_each_member's_sign": {"agree": 4, "disagree": 0}, "on_each_pair's_order": {"agree": 5, "disagree": 0, "too_close_to_tell": 1}}, "HSE06+rVV10 against r²SCAN+rVV10": {"on_each_member's_sign": {"agree": 4, "disagree": 0}, "on_each_pair's_order": {"agree": 5, "disagree": 0, "too_close_to_tell": 1}, "mean_difference": 0.22, "mean_absolute_difference_as_percent_of_the_mean_size": 26.3, "mean_absolute_difference_in_changes_between_members_as_percent_of_their_mean_size": 45.0}, "rev-vdW-DF2 against r²SCAN+rVV10": {"on_each_member's_sign": {"agree": 4, "disagree": 0}, "on_each_pair's_order": {"agree": 5, "disagree": 0, "too_close_to_tell": 1}, "mean_difference": -0.407, "mean_absolute_difference_as_percent_of_the_mean_size": 48.7, "mean_absolute_difference_in_changes_between_members_as_percent_of_their_mean_size": 17.3}, "RPBE against r²SCAN+rVV10": {"on_each_member's_sign": {"agree": 4, "disagree": 0}, "on_each_pair's_order": {"agree": 5, "disagree": 0, "too_close_to_tell": 1}, "mean_difference": -0.247, "mean_absolute_difference_as_percent_of_the_mean_size": 29.6, "mean_absolute_difference_in_changes_between_members_as_percent_of_their_mean_size": 19.4}}}, {"quantity": "the atom's binding energy in the deepest minimum that was found at the opening with the sheet's atoms in their places, from the free atom (positive where it binds), in eV", "methods_and_checks": ["Plane-wave PAW DFT in our DFT code, on a neutral, free-standing sheet. r²SCAN+rVV10 (in TaS₂ and NbS₂, rev-vdW-DF2) relaxed the minima and paths, which the learned potential PET-MAD-S 1.6 proposed, and the other functionals are single points at its structures. The barriers are unchecked, as we found no measured one for a metal's passage through a known opening. Against related measurements, mostly on supported sheets or bulk crystals, r²SCAN+rVV10 missed two of our marks. Taking a top under the free atom's energy plus 0.3 eV as passable, it gave 4 of 5 reported outcomes (3 of them inferred with DFT's help), but not the only one that was blocked, Au at bilayer silica. For K on graphene it gave a binding 46% (0.46 eV) stronger, and a height just over 7% lower, than those on graphite, against marks of 25% and 7%. It met our marks on 6 bond lengths in graphene's holes (1.2% off on average; 4 are EXAFS fits of N-doped carbon powders) and on adatoms' sites and magnetism (5 of 6 right, but not Co's site). The search can miss a lower path or minimum. A second one, with other random starts and twice the effort, moved 5 of 58 random cases' barriers by over 0.1 eV: one down by 0.4 eV (53%), and four up by 8 to 14%. Another learned potential led DFT to a barrier over 0.1 eV lower in 2 of 27 (by 4 to 5%), and to such a deeper minimum in 1 of 28 (by 7% of its binding). Cells about twice as large moved 10 barriers by 0.05 eV on average (1.5% of their mean, but 45% of the smallest), and their binding energies by up to 7%, though the cases that depend most on the k-mesh weren't among them. In 4 cases VASP, on the same structures, differed by up to 0.02 eV in the barrier (at most 8%) and up to 0.13 eV in the binding energy (29% of that one)."], "members": [{"member": "0%", "r²SCAN+rVV10": 0.51, "HSE06+rVV10": 0.27, "rev-vdW-DF2": 0.36, "RPBE": -0.09}, {"member": "2%", "r²SCAN+rVV10": 0.72, "HSE06+rVV10": -0.05, "rev-vdW-DF2": 1.16, "RPBE": 0.26}, {"member": "4%", "r²SCAN+rVV10": 1.42, "HSE06+rVV10": 0.72, "rev-vdW-DF2": 1.81, "RPBE": 0.93}, {"member": "6%", "r²SCAN+rVV10": 2.04, "HSE06+rVV10": 1.4, "rev-vdW-DF2": 2.37, "RPBE": 1.52}], "agreement": {"margin": 0.1, "all methods": {"on_each_member's_sign": {"agree": 2, "disagree": 0, "too_close_to_tell": 2}, "on_each_pair's_order": {"agree": 5, "disagree": 1}}, "HSE06+rVV10 against r²SCAN+rVV10": {"on_each_member's_sign": {"agree": 3, "disagree": 0, "too_close_to_tell": 1}, "on_each_pair's_order": {"agree": 5, "disagree": 1}, "mean_difference": -0.588, "mean_absolute_difference_as_percent_of_the_mean_size": 50.1, "mean_absolute_difference_in_changes_between_members_as_percent_of_their_mean_size": 31.2}, "rev-vdW-DF2 against r²SCAN+rVV10": {"on_each_member's_sign": {"agree": 4, "disagree": 0}, "on_each_pair's_order": {"agree": 6, "disagree": 0}, "mean_difference": 0.253, "mean_absolute_difference_as_percent_of_the_mean_size": 27.9, "mean_absolute_difference_in_changes_between_members_as_percent_of_their_mean_size": 34.6}, "RPBE against r²SCAN+rVV10": {"on_each_member's_sign": {"agree": 3, "disagree": 0, "too_close_to_tell": 1}, "on_each_pair's_order": {"agree": 6, "disagree": 0}, "mean_difference": -0.517, "mean_absolute_difference_as_percent_of_the_mean_size": 44.1, "mean_absolute_difference_in_changes_between_members_as_percent_of_their_mean_size": 8.5}}}]}